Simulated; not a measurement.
{"formula": "CsCuCoBr5", "space_group": "P-1", "property": "magnetic ordering temperature, exchange couplings and magnons", "method": {"name": "r²SCAN+U+rVV10 (U = 2.3 eV on Co) fit to collinear orders' energies, with a classical Monte Carlo", "program": "The DFT code and UppASD 6.0.2", "known_error": "On oxides and fluorides with a U it was mostly too low, and came within a quarter of the measured ordering temperature for 7 of 9 in our first test but only 1 of 11 in a second, where it gave 0.1 to 2 times the measured one, and it was far too high for a ferromagnetic iodide."}, "notes": ["These values belong to the calculated collinear order, which may well not be the real one, and another order would have others.", "The couplings are from the energies of collinear orders, with the relaxed crystal held. 24 runs were made, in cells of up to 32 atoms. The k-meshes have 24 to 48 points.", "This fit gave KCuF₃ five times its measured temperature, so with spins on Cu its temperatures may be far too high.", "The model leaves out anisotropy, which can hold a collinear order against a small gain.", "The Curie–Weiss temperature is much rougher than an ordering temperature, and can have the wrong sign where couplings compete.", "A coupling's neighbours are the number of such pairs that an atom of its first site has, on average.", "With a U the couplings and magnons may still be too strong. Classical spins order too low, which can hide that in the temperature.", "An element's sites are numbered as they come in the structure.", "The remaining notes are on the crystal's structure and ground state.", "r²SCAN binds monovalent Cu in halides too weakly against divalent Cu and the metal, by 0.3 to 0.5 eV for each Cu atom in our tests against measurement. So it makes the real CuCl, CuBr and CuI unstable, and halides with less Cu too stable.", "r²SCAN+U+rVV10 can choose the wrong magnetic order, or give one to a crystal that really has none.", "With a U, an order of the d orbitals can distort a crystal far more than it really does."], "caution": "Some of these results are doubtful; see the notes after them.", "structure": {"cell": {"a": 7.284, "b": 7.465, "c": 9.776, "alpha": 98.21, "beta": 109.15, "gamma": 105.08}, "sites": [["Cs", "2i", 0.2957, 0.6123, 0.3396], ["Cu", "1a", 0, 0, 0], ["Cu", "1b", 0, 0, 0.5], ["Co", "2i", 0.345, 0.74, 0.8185], ["Br", "2i", 0.162, 0.072, 0.3279], ["Br", "2i", 0.1615, 0.7494, 0.9855], ["Br", "2i", 0.2058, 0.4295, 0.6519], ["Br", "2i", 0.3133, 0.2522, 0.0267], ["Br", "2i", 0.328, 0.9648, 0.6646]], "relaxed_in": "r²SCAN+U+rVV10 (U = 2.3 eV on Co)", "starting_structure": "a calculated one from the Alexandria database"}, "values": {"curie_temperature_K": null, "mean_field_temperature_K": null, "curie_weiss_temperature_K": -58, "model_keeps_the_order": false, "magnon_bandwidth_meV": null, "mean_spins_with_what_they_induce_μB": {"Cu2": 1.0, "Cu1": 1.0, "Co": 3.0}, "chief_couplings": [{"pair": "Cu1–Co", "distance_Å": 4.21, "neighbours": 2, "spins": "opposed", "J_meV": -7.4}, {"pair": "Cu1–Co", "distance_Å": 4.28, "neighbours": 2, "spins": "opposed", "J_meV": -10.1}, {"pair": "Cu2–Co", "distance_Å": 4.35, "neighbours": 2, "spins": "opposed", "J_meV": -5.7}, {"pair": "Cu2–Co", "distance_Å": 6.45, "neighbours": 2, "spins": "opposed", "J_meV": 0.6}, {"pair": "Cu2–Co", "distance_Å": 6.55, "neighbours": 2, "spins": "opposed", "J_meV": -0.6}, {"pair": "Cu2–Cu1", "distance_Å": 4.89, "neighbours": 2, "spins": "parallel", "J_meV": 1.4}, {"pair": "Cu2–Cu1", "distance_Å": 7.32, "neighbours": 2, "spins": "parallel", "J_meV": 0.32}, {"pair": "Cu2–Cu2", "distance_Å": 7.28, "neighbours": 2, "spins": "parallel", "J_meV": -6.1}, {"pair": "Cu2–Cu2", "distance_Å": 7.47, "neighbours": 2, "spins": "parallel", "J_meV": -1.1}, {"pair": "Cu1–Cu1", "distance_Å": 7.28, "neighbours": 2, "spins": "parallel", "J_meV": -5.7}]}, "ground_state": {"method": "r²SCAN+U+rVV10", "program": "dft", "energy_above_hull_meV_per_atom": 46, "magnetic_order": "ferrimagnetic", "kind_of_order_is_decided_in_this_method": false}, "notes_on_the_results": {"notes": ["They are fitted to E = −Σ J e·e over pairs of unit vectors, so a positive J favours parallel spins. There are 16 couplings, out to 7.5 Å, which take in those of longer bonds. Of the couplings, 6 are too small to tell from none, and taken as none. The fit has no separate term for 2 bonds within that reach, the shortest at 7.47 Å, so their couplings are either missing or taken in by others. The fit misses the energies by 0.24 meV per spin, where those energies span 24 meV per spin. So large a misfit could hide weak couplings that matter, so the results are rough.", "All of one atom's couplings add up to: Cu2 +0.83, Cu1 +27.0, Co +23.3 meV. In such a sum each counts as positive where it favours this order. In the model, parallel spins lie 23 meV per spin above this order, with the structure held.", "Cooled in UppASD, the model ends in a spiral or canted state, 1.2 meV per spin below this order. That gain is 11.6% of the cooled state's energy. In that state the Cu2–Co pairs at 4.35 Å that are opposed in this order have a mean cosine of −0.71, and the Cu2–Cu2 pairs at 7.28 Å that are parallel in this order have a mean cosine of −0.42.", "In a classical Monte Carlo (UppASD) the cooled state orders at 24 K, against 85 K in mean field. Since that state isn't the collinear order that was calculated, neither of its temperatures is given as a value. In a ferrimagnet the Curie–Weiss temperature describes only the susceptibility far above the transition, and says little about the transition itself.", "With the same couplings, quantum spins that all had one S would have mean-field and Curie–Weiss temperatures (S + 1)/S times as large as these classical ones. But the model's moments differ in size, and if the real spins do too, no such factor holds.", "The remaining notes are on the crystal's structure and ground state.", "The crystal's relaxation moved far from the starting structure.", "The crystal's relaxation began in space group C2/c with 16 atoms in the primitive cell, and didn't keep that symmetry.", "The magnetic order is undecided, since the order that was lowest in rougher runs has no final run on this structure.", "The pattern of the opposed spins is in doubt, since the order that was lowest in rougher runs seems to lack a change of structure by which the ground state gained.", "The crystal has moments on Cu, which has no U, and in our tests on such compounds so narrow a gap in r²SCAN+U+rVV10 was typically a seventh of HSE06's."]}, "run_times": {"this_property": ["r²SCAN+U+rVV10 single point, 24 runs (spin-polarised): from 16 s (16 atoms, 48 k-points) to 2.1 min (32 atoms, 24 k-points) on 16 vCPUs, summing to 19 min.", "UppASD, classical Heisenberg Monte Carlo temperature scan with the model's ground state (4 spins and 17 couplings per cell, supercells of some thousands of spins): 61 s on 16 vCPUs (AMD EPYC).", "Together these used 5.3 vCPU-hours."]}}